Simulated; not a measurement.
{"formula": "Ti3Pd2Al3", "space_group": "Immm", "property": "optical response and colour of a metal", "method": {"name": "r²SCAN", "program": "dft", "known_error": "In our tests on 21 metals, its reflectance near 633 nm missed the measured one by 4 percentage points in the median, but by 19 to 28 in copper, TiN and AuAl₂, and in an earlier test by 38 in VN."}, "notes": ["The spectrum is that of independent particles, without local fields or spin–orbit coupling. The free electrons' damping isn't calculated, but taken as 0.1 eV. The transitions between bands are smeared by 0.1 eV, and their lifetimes, which would smooth peaks and dips, are left out.", "A reflectance is a flat surface's at normal incidence, and the colour is that of its mirror reflection in daylight. They and ε are means over polarisations. The film is free-standing and has that mean ε, and the sunlight is AM1.5G. The sphere is far smaller than the wavelength, and a value for a range is a mean over photon energy.", "These are the figures of the magnetic order that is given, and can change much with that order. The plasma energy and colour can be far off if the moments are false.", "The lowest plasmon is taken as the first energy at which ε₁ rises through zero with an ε₂ under 2, or under 5 if that zero is sharp. The strongest peak of energy loss can lie far higher. Over 8 eV ε₁ often grazes zero, so the plasmon can be many eV wide, and another zero could have counted. Its energy hasn't been tested against measurement.", "The remaining notes are on the crystal's structure and ground state.", "r²SCAN can give a metal moments that are too large, or that the real one lacks, and can choose the wrong order."], "caution": "The crystal's structure or ground state is in some doubt; see the notes after the results.", "structure": {"cell": {"a": 4.045, "b": 4.084, "c": 15.073}, "sites": [["Ti", "2a", 0, 0, 0], ["Ti", "4j", 0.5, 0, 0.1275], ["Pd", "4i", 0, 0, 0.247], ["Al", "2c", 0.5, 0.5, 0], ["Al", "4j", 0.5, 0, 0.3655]], "relaxed_in": "r²SCAN", "starting_structure": "a calculated one from the Alexandria database"}, "values": {"unscreened_plasma_energy_of_free_electrons_eV": 2.6, "least_unscreened_plasma_energy_over_polarisations_eV": 2.14, "polarisation_of_plasmon_and_onset": "along b", "lowest_plasmon_eV": 15.32, "interband_onset_eV": null, "reflectance_percent": {"450 nm": 49, "550 nm": 55, "633 nm": 56, "650 nm": 57}, "permittivity_at_633_nm": {"ε1": -1.1, "ε2": 22}, "interband_ε2": {"0.5 eV": 66, "0.75 eV": 51, "1 eV": 38, "1.25 eV": 31, "1.5 eV": 30, "2 eV": 22, "3 eV": 14, "5 eV": 9.7}, "plasmonic_quality_−ε1/ε2_at_633_nm": 0.05, "colour_CIELAB": {"L*": 79, "a*": 0, "b*": 5, "C*": 5}, "sunlight_absorbed_by_an_opaque_piece_percent": 42, "daylight_through_a_10_nm_film_percent": 23, "width_of_hyperbolic_range_eV": 0.0, "absorption_of_a_small_sphere_in_water_um2_per_um3": {"400 to 700 nm": 16, "700 to 1350 nm": 4.5}, "mean_interband_ε2_from_800_to_2500_nm": 41}, "ground_state": {"method": "r²SCAN", "program": "dft", "energy_above_hull_meV_per_atom": 36, "magnetic_order": "ferromagnetic", "kind_of_order_is_decided_in_this_method": false}, "notes_on_the_results": {"notes": ["The free electrons' plasma energy is 2.60 eV (2.4 along a, 3.2 along b and 2.1 along c). The plasmon is given for light polarised along b, where the crystal conducts best. That polarisation's ε₁ first rises through zero at 0.56 eV, but with an ε₂ of 70 that is too damped to count as a plasmon. The lowest zero that is sharp, or has little loss, is the plasmon at 15.32 eV.", "For light polarised along b, the ε₂ of the transitions between bands is already over 1 at 0.3 eV, the lowest energy that is looked at, so no onset is given. A clear window, in which it stays under 1 just above the plasmon, is looked for only where the plasmon lies under 5 eV.", "At 633 nm, by axis, ε is −1.4 + 27i along a, −3.1 + 16i along b and 1.4 + 24i along c. Depending on the polarisation, it reflects 59% along a, 54% along b and 56% along c, a contrast of 5 points.", "The absorption of a small sphere of it in water has no strong, clear peak between 0.5 and 5 eV, but rises to 45 μm² per μm³ by 5 eV. The sphere's plasmon needs ε₁ near −3.5 and a small ε₂.", "From 0.68 eV to 2.32 eV, ε₁ is negative for one polarisation and positive for another, and that is the widest of several such stretches. But to count as hyperbolic it has to be larger in size than ε₂ in both, and no such range is 0.05 eV wide. Within that stretch it comes nearest at 1.00 eV, where ε is 6.5 + 38i along a, −11 + 40i along b and 11 + 38i along c.", "The remaining notes are on the crystal's structure and ground state.", "The magnetic order is undecided, since the lowest states are too close to rank with confidence."]}, "run_times": {"this_property": ["r²SCAN single point with independent-particle optics (8 atoms, 768 k-points, 384-point k-mesh for the optics, 108 bands, k·p interpolation between the k-points, spin-polarised): 65 s on 16 vCPUs (AMD EPYC)."]}}